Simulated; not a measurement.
{"formula": "Ru7IrO16", "space_group": "Immm", "property": "a calculation that gave no result", "of": {"calculation": "magnetocrystalline anisotropy", "settings": {"functional": "r2SCAN", "self-consistent": false}}, "method": {"name": "magnetocrystalline anisotropy, for the crystal as relaxed in r²SCAN", "program": "dft"}, "notes": ["The remaining notes are on the crystal's structure and ground state.", "Without a U, r²SCAN can turn an insulating oxide or halide with moments into a metal.", "The magnetic orders were compared without spin–orbit coupling, which is strong on Ru, and can change which is lowest.", "r²SCAN can give a metal moments that are too large, or that the real one lacks, and can choose the wrong order."], "structure": {"cell": {"a": 6.351, "b": 6.353, "c": 12.48}, "sites": [["Ru", "2a", 0, 0, 0], ["Ru", "4i", 0, 0, 0.2495], ["Ru", "4j", 0.5, 0, 0.1246], ["Ru", "4j", 0.5, 0, 0.3746], ["Ir", "2c", 0.5, 0.5, 0], ["O", "4e", 0.3042, 0, 0], ["O", "4f", 0.1944, 0.5, 0], ["O", "8l", 0, 0.1956, 0.1251], ["O", "8l", 0, 0.1943, 0.3746], ["O", "8m", 0.3055, 0, 0.2497]], "relaxed_in": "r²SCAN", "starting_structure": "an ordered model of a disordered alloy, made by putting other elements into a structure from the Materials Project or the Crystallography Open Database and relaxing it with the learned potential PET-OMat"}, "ground_state": {"method": "r²SCAN", "program": "dft", "energy_above_hull_meV_per_atom": 0, "magnetic_order": "ferrimagnetic"}, "notes_on_the_results": {"notes": ["The anisotropy is not settled, since the spins' response to spin–orbit coupling could not be solved."]}, "run_times": {"this_calculation": ["r²SCAN single point with force-theorem magnetic anisotropy, stopped by an error (24 atoms, 147 k-points, spin-polarised): 54 s on 16 vCPUs (AMD EPYC)."]}}